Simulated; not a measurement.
{"material": "amorphous SiO₂/largely crystalline HfO₂ with an oxide layer of 50% Ac and 50% Ge", "family": "dipole layers between amorphous silica and largely crystalline hafnia", "design": {"dopant": "Ge", "codopant": "Ac", "share": 50}, "added_cations_1e14_per_cm2": {"Ac": 3.63, "Ge": 3.63}, "method": "Learned potentials made this structure. NEP89 quenched the two films, and PET-MAD relaxed them, and then, with every mass set to 25 u, melted the middle of the stack at 5000 K, held it at 3200 K for 4.5 ps, cooled it to 1400 K in 9 ps and then to 100 K, and relaxed it. r²SCAN at 500 eV (PAW, Γ point, dipole correction) then relaxed it for up to 12 steps, towards 0.12 eV/Å. Atoms tagged 0 stayed where the potentials put them, and those tagged 2 moved as one body. The undoped stacks' and crystalline oxides' values were calculated beforehand in the DFT code, with the same PAW files. A threshold shift is the vacuum step of a blank, which is the same stack with a layer of HfO₂, less this stack's.", "check_against_measurements": "This method missed its check: for six elements, differences between mean shifts were 0.32 V off, where 0.25 was allowed and predicting no change gives 0.44. That supports a large change's direction, and not its size. The other quantities are unchecked. No measured shift was compared for Ac. No measured shift was compared for Ge.", "limits": "There is no silicon channel, gate metal or fixed charge, and the layer was put at the interface by hand. The potentials have no explicit long-range electrostatics. PET-MAD's energies favour large dipoles more than r²SCAN's do, so it probably exaggerates differences between layers. The slab's free faces can set its gap. The melt's height is fixed by an assumed volume for each oxide, which the added thickness mostly repeats.", "note": "This is one small glass. Its step scatters from glass to glass by 0.6 to 1.2 V, depending on the layer, so only the mean of many is a prediction. A state's shares are as the DFT code divides it among the atoms, and another division would give other shares.", "zero_of_the_shifts": "The blank only adds HfO₂ to HfO₂, which should shift nothing, yet its vacuum step lies 0.26 ± 0.05 V from that of the stack with no layer, for an unknown cause. So the zero of these shifts is unsure by about that much, and those from the blank were mostly more negative than the measured ones.", "threshold_shift_of_all_cells_V": {"mean": -0.442, "standard_error": 0.082, "cells": 124, "mean_from_the_stack_with_no_layer": -0.177}, "r2SCAN": {"vacuum_step_hafnia_less_silica_eV": -0.827, "slab_gap_eV": 3.948, "highest_filled_state_shares": {"O": 0.95, "Si": 0.0, "Hf": 0.05, "Ac": 0.0, "Ge": 0.0}, "lowest_empty_state_shares": {"O": 0.61, "Si": 0.05, "Hf": 0.18, "Ac": 0.05, "Ge": 0.11}, "threshold_shift_V": 0.079, "largest_force_left_eV_per_angstrom": 0.113, "dopants": {"Ac": {"effective_coordination_number": 6.31, "oxygen_bond_angstrom": 2.607, "share_of_its_oxygens_on_Si": 0.12, "share_of_its_oxygens_on_Hf": 0.88}, "Ge": {"effective_coordination_number": 4.1, "oxygen_bond_angstrom": 1.77, "share_of_its_oxygens_on_Si": 0.47, "share_of_its_oxygens_on_Hf": 0.59}}, "Si_O_Si_bridges": 43, "oxygens_on_one_Si": 10, "O_O_bonds": 0}, "structure_from_the_learned_potentials": {"cell_angstrom": [10.5, 10.5, 29.0], "elements": "O Si Si O Si Si O O O O O O O O Si Si O Si O O Si O Si O O O O O O O O O Si Si Si Si O Si O O O O O O O O O Si Si Si O O Si O Si Si Si O O Si O Si O O O O O O O O Si O O O O Hf O Hf Hf O O Hf O O Hf O O O O O O O O O Hf O O O O Hf Hf O Hf Hf Hf O O Hf O Hf O O Hf Hf Hf O Hf O Hf Hf O Hf O O O O O O O O O O O O Hf O O Hf O O Hf Hf O O Ac O O Ge O Ge Ac O O O Ac O O Ac O O O Ge O O Ge O", "tags": "0011110101001001111010101000011110000011100111111000010001011110000010012121122121112112222211121212122112222122222112121111111221211112222112121111111111111111111111", "positions_angstrom": [[3.792, 8.636, 7.565], [7.759, 6.128, 5.832], [10.047, 1.145, 9.363], [5.108, 10.023, 12.114], [0.268, 8.522, 8.904], [2.167, 8.713, 13.433], [2.529, 9.743, 5.636], [4.216, 5.435, 9.826], [0.84, 8.974, 7.439], [9.563, 7.413, 8.857], [9.82, 1.981, 7.967], [0.315, 0.647, 5.947], [1.336, 7.682, 9.88], [5.934, 2.507, 5.541], [5.158, 8.145, 8.306], [5.957, 0.909, 11.998], [8.009, 3.315, 11.649], [3.195, 1.211, 8.956], [2.313, 5.929, 12.135], [5.305, 6.587, 7.924], [2.947, 4.511, 12.559], [7.894, 6.068, 7.443], [5.158, 5.737, 11.17], [7.062, 10.428, 5.496], [6.642, 3.259, 9.338], [6.581, 5.103, 5.384], [7.075, 1.338, 7.693], [5.059, 8.904, 5.258], [7.426, 7.683, 5.423], [4.851, 8.525, 9.884], [2.819, 8.889, 11.952], [6.002, 1.117, 10.394], [7.555, 4.15, 10.325], [0.003, 4.905, 5.97], [1.467, 10.311, 6.72], [2.9, 5.617, 5.765], [6.392, 8.9, 7.563], [5.436, 4.038, 5.849], [1.239, 4.72, 9.898], [5.156, 6.963, 12.163], [8.764, 1.261, 10.333], [0.161, 3.307, 5.817], [8.515, 2.015, 5.644], [6.686, 5.404, 10.821], [3.394, 4.194, 14.11], [2.01, 10.033, 14.394], [2.956, 2.727, 9.515], [8.618, 1.813, 11.85], [6.087, 1.786, 8.904], [7.073, 1.446, 6.075], [10.377, 5.223, 7.569], [4.625, 1.343, 8.273], [3.629, 8.592, 5.929], [8.826, 4.812, 9.583], [6.535, 8.962, 5.924], [9.963, 1.967, 6.347], [4.356, 5.309, 8.188], [2.063, 3.316, 11.95], [9.2, 5.596, 5.249], [1.671, 3.228, 10.354], [3.259, 0.118, 10.151], [4.023, 9.442, 10.995], [10.352, 10.029, 9.43], [1.372, 5.433, 5.297], [4.016, 4.548, 5.178], [2.956, 5.472, 7.39], [5.168, 4.098, 7.464], [2.117, 0.875, 7.794], [0.647, 2.015, 10.172], [3.246, 7.139, 5.357], [9.157, 5.873, 8.422], [9.963, 1.794, 12.747], [4.18, 7.428, 23.822], [10.031, 1.347, 19.354], [0.682, 10.242, 23.778], [4.268, 7.96, 17.896], [2.808, 9.384, 18.418], [0.682, 3.622, 22.288], [4.182, 8.874, 22.3], [4.214, 9.251, 16.187], [5.934, 5.037, 21.806], [2.351, 4.958, 19.573], [5.648, 4.113, 17.924], [9.689, 4.189, 14.206], [4.181, 3.621, 22.29], [7.106, 6.357, 16.665], [5.016, 2.994, 15.55], [5.934, 10.287, 21.816], [0.681, 4.987, 23.762], [7.68, 10.241, 23.777], [7.684, 4.988, 23.763], [2.432, 5.036, 21.807], [7.667, 3.666, 20.186], [9.464, 8.346, 18.032], [9.405, 1.845, 17.37], [7.679, 2.184, 23.818], [7.62, 2.612, 16.585], [7.679, 7.428, 23.821], [9.648, 3.737, 17.884], [5.931, 6.283, 23.392], [6.047, 4.896, 19.686], [4.18, 2.182, 23.821], [0.682, 8.875, 22.303], [10.21, 6.114, 13.775], [9.461, 4.611, 19.618], [2.432, 2.507, 22.005], [9.432, 7.761, 22.011], [7.682, 8.874, 22.301], [9.43, 10.287, 21.821], [6.709, 4.333, 16.349], [5.931, 7.76, 22.01], [2.431, 10.288, 21.818], [9.431, 6.282, 23.393], [9.43, 1.04, 23.402], [2.431, 6.283, 23.392], [8.235, 0.249, 17.821], [7.422, 7.584, 18.377], [0.682, 2.184, 23.817], [9.226, 9.976, 19.496], [5.931, 1.036, 23.399], [3.294, 1.408, 16.94], [2.418, 10.178, 16.375], [3.214, 7.678, 14.188], [1.302, 5.69, 15.106], [0.837, 3.668, 20.188], [6.007, 8.984, 17.959], [7.754, 8.837, 20.117], [9.431, 2.508, 22.007], [4.186, 10.24, 23.774], [5.538, 6.778, 19.072], [4.183, 4.987, 23.763], [2.797, 6.86, 18.98], [0.651, 0.277, 17.25], [3.944, 6.484, 16.438], [1.029, 7.884, 18.6], [9.432, 5.036, 21.805], [5.93, 2.508, 22.006], [7.68, 3.623, 22.288], [2.432, 7.762, 22.01], [4.128, 4.086, 20.16], [2.938, 3.205, 16.117], [2.431, 1.038, 23.4], [7.962, 5.965, 19.366], [0.682, 7.428, 23.822], [1.839, 1.108, 19.515], [0.589, 9.212, 20.046], [4.542, 4.411, 12.053], [5.15, 3.57, 13.817], [5.244, 2.027, 12.964], [1.08, 6.209, 10.832], [6.067, 7.477, 14.395], [8.71, 7.176, 14.38], [1.502, 8.071, 16.53], [0.694, 8.03, 13.551], [9.5, 9.288, 15.381], [0.428, 6.107, 19.286], [10.149, 6.113, 11.785], [6.064, 0.521, 16.59], [9.573, 1.357, 15.354], [6.296, 4.799, 14.302], [7.161, 9.495, 15.166], [10.306, 2.574, 14.314], [2.401, 3.974, 17.816], [1.406, 2.588, 15.058], [2.469, 6.862, 15.568], [7.492, 0.848, 12.553]]}, "structure_after_r2SCAN": {"cell_angstrom": [10.5, 10.5, 29.0], "elements": "O Si Si O Si Si O O O O O O O O Si Si O Si O O Si O Si O O O O O O O O O Si Si Si Si O Si O O O O O O O O O Si Si Si O O Si O Si Si Si O O Si O Si O O O O O O O O Si O O O O Hf O Hf Hf O O Hf O O Hf O O O O O O O O O Hf O O O O Hf Hf O Hf Hf Hf O O Hf O Hf O O Hf Hf Hf O Hf O Hf Hf O Hf O O O O O O O O O O O O Hf O O Hf O O Hf Hf O O Ac O O Ge O Ge Ac O O O Ac O O Ac O O O Ge O O Ge O", "tags": "0011110101001001111010101000011110000011100111111000010001011110000010012121122121112112222211121212122112222122222112121111111221211112222112121111111111111111111111", "positions_angstrom": [[3.792, 8.636, 7.565], [7.759, 6.128, 5.832], [10.028, 1.125, 9.354], [5.059, 9.975, 12.095], [0.264, 8.513, 8.898], [2.036, 8.639, 13.32], [2.529, 9.743, 5.636], [4.181, 5.409, 9.801], [0.84, 8.974, 7.439], [9.549, 7.413, 8.847], [9.82, 1.981, 7.967], [0.315, 0.647, 5.947], [1.33, 7.649, 9.83], [5.934, 2.507, 5.541], [5.158, 8.145, 8.306], [5.918, 0.847, 11.94], [7.991, 3.298, 11.621], [3.196, 1.199, 8.956], [2.273, 5.918, 12.056], [5.305, 6.587, 7.924], [2.879, 4.508, 12.524], [7.894, 6.068, 7.443], [5.106, 5.704, 11.145], [7.062, 10.428, 5.496], [6.585, 3.228, 9.371], [6.581, 5.103, 5.384], [7.075, 1.338, 7.693], [5.059, 8.904, 5.258], [7.426, 7.683, 5.423], [4.85, 8.516, 9.868], [2.742, 8.855, 11.87], [6.02, 0.989, 10.334], [7.519, 4.142, 10.316], [0.003, 4.905, 5.97], [1.467, 10.311, 6.72], [2.9, 5.617, 5.765], [6.392, 8.9, 7.563], [5.436, 4.038, 5.849], [1.224, 4.683, 9.835], [5.046, 6.95, 12.094], [8.718, 1.248, 10.276], [0.161, 3.307, 5.817], [8.515, 2.015, 5.644], [6.644, 5.388, 10.812], [3.335, 4.182, 14.059], [1.868, 9.957, 14.275], [2.949, 2.701, 9.529], [8.575, 1.787, 11.798], [6.082, 1.754, 8.906], [7.073, 1.446, 6.075], [10.377, 5.223, 7.569], [4.625, 1.343, 8.273], [3.629, 8.592, 5.929], [8.778, 4.787, 9.541], [6.535, 8.962, 5.924], [9.963, 1.967, 6.347], [4.356, 5.309, 8.188], [1.993, 3.307, 11.928], [9.2, 5.596, 5.249], [1.642, 3.203, 10.33], [3.247, 0.087, 10.122], [3.984, 9.398, 10.974], [10.334, 10.011, 9.424], [1.372, 5.433, 5.297], [4.016, 4.548, 5.178], [2.956, 5.472, 7.39], [5.168, 4.098, 7.464], [2.117, 0.875, 7.794], [0.635, 1.977, 10.154], [3.246, 7.139, 5.357], [9.157, 5.873, 8.422], [9.944, 1.728, 12.641], [3.942, 7.272, 23.635], [9.871, 1.225, 19.208], [0.445, 10.086, 23.59], [4.084, 7.82, 17.767], [2.633, 9.256, 18.299], [0.444, 3.466, 22.1], [3.945, 8.718, 22.113], [4.034, 9.094, 16.061], [5.696, 4.881, 21.618], [2.116, 4.826, 19.408], [5.474, 3.998, 17.714], [9.6, 4.095, 14.064], [3.943, 3.465, 22.102], [6.975, 6.222, 16.548], [4.927, 2.846, 15.409], [5.696, 10.131, 21.628], [0.443, 4.832, 23.575], [7.442, 10.085, 23.589], [7.446, 4.832, 23.575], [2.194, 4.88, 21.619], [7.437, 3.501, 19.991], [9.282, 8.22, 17.879], [9.24, 1.731, 17.242], [7.441, 2.028, 23.631], [7.456, 2.416, 16.44], [7.441, 7.272, 23.633], [9.38, 3.67, 17.679], [5.693, 6.128, 23.205], [5.821, 4.743, 19.503], [3.942, 2.026, 23.633], [0.444, 8.719, 22.115], [10.069, 6.037, 13.647], [9.233, 4.486, 19.444], [2.195, 2.351, 21.818], [9.194, 7.605, 21.823], [7.444, 8.719, 22.114], [9.193, 10.132, 21.633], [6.663, 4.196, 16.22], [5.693, 7.605, 21.822], [2.193, 10.132, 21.63], [9.193, 6.126, 23.205], [9.192, 0.884, 23.214], [2.193, 6.127, 23.205], [8.085, 0.122, 17.672], [7.247, 7.448, 18.242], [0.444, 2.028, 23.629], [9.043, 9.857, 19.341], [5.693, 0.88, 23.212], [3.173, 1.285, 16.831], [2.279, 10.062, 16.256], [3.065, 7.593, 14.07], [1.154, 5.602, 14.936], [0.602, 3.538, 20.008], [5.831, 8.822, 17.815], [7.557, 8.715, 19.954], [9.193, 2.353, 21.819], [3.948, 10.084, 23.587], [5.338, 6.625, 18.921], [3.945, 4.831, 23.575], [2.584, 6.709, 18.805], [0.508, 0.142, 17.125], [3.779, 6.346, 16.305], [0.822, 7.752, 18.436], [9.194, 4.88, 21.617], [5.692, 2.352, 21.818], [7.442, 3.467, 22.1], [2.194, 7.606, 21.823], [3.9, 3.917, 19.979], [2.876, 3.095, 16.016], [2.194, 0.882, 23.212], [7.733, 5.832, 19.263], [0.444, 7.272, 23.634], [1.714, 0.975, 19.36], [0.386, 9.055, 19.9], [4.471, 4.382, 12.004], [5.067, 3.49, 13.724], [5.155, 2.003, 12.79], [1.047, 6.171, 10.769], [5.943, 7.399, 14.374], [8.589, 7.07, 14.288], [1.343, 7.959, 16.38], [0.565, 7.954, 13.387], [9.39, 9.232, 15.237], [0.21, 5.975, 19.123], [10.074, 6.05, 11.643], [5.894, 0.405, 16.484], [9.521, 1.321, 15.243], [6.246, 4.683, 14.201], [7.04, 9.426, 15.04], [10.276, 2.51, 14.205], [2.204, 3.829, 17.675], [1.389, 2.503, 14.896], [2.322, 6.756, 15.427], [7.446, 0.832, 12.506]]}, "run_times": ["melt and quench of 2 cells with the learned potential PET-MAD, 64 runs (166 atoms): 2,563 to 6,130 s each on 4 vCPUs (AMD EPYC, Intel Xeon).", "r²SCAN relaxation, 128 runs (166 atoms): 280 to 3,673 s each on 16 vCPUs (AMD EPYC, Intel Xeon).", "HSE06 single point, 4 runs (166 atoms): 729 to 1,142 s each on 16 vCPUs (AMD EPYC)."]}